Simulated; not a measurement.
{"formula": "Fe3B0.75C0.25", "space_group": "Pnma", "property": "random alloy", "of": {"alloy": "Fe3B1-xCx", "x": 0.25}, "method": {"name": "r²SCAN on a special quasirandom cell of 64 atoms, at 0 K and without the entropy of mixing", "program": "The DFT code, and icet 4.0 for the arrangement", "known_error": "We have no test on such alloys, and in our tests on eight alloys of two metals, the mixing energy missed the measured or fitted one by 17 meV per atom on average, and by 48 in Cu–Au."}, "notes": ["In our tests on metals, r²SCAN made strong magnets' moments 14% too large on average, and gave moments to many that have no magnetic order, which can also shift a mixing energy.", "The cell holds only 4 C atoms, so it is a rough stand-in for a random alloy.", "The distances are means over each shared site's 9 nearest atoms.", "r²SCAN puts the magnetic metals Cr, Fe and Co too low in energy beside many of their compounds, so one that has been made can seem unstable, most of all where that element is among its competing phases. In our tests, the formation energies of CoSb, Co₂P, Zr₂Co, HfCo₂, FeGe, FeSi and Cr₃Si lay about 0.1 to 0.2 eV per atom above measured ones, but those of Pt's alloys with Cr or Fe (CrPt₃, FePt, FePt₃ and Fe₃Pt) lay about as far below."], "values": {"mixing_energy_meV_per_atom": 5.8, "interaction_parameter_eV_per_shared_site": 0.123, "formation_energy_eV_per_atom": -0.076, "net_spin_moment_μB_per_atom": 1.8, "mean_sizes_of_spin_moments_in_atomic_spheres_μB": {"Fe": 2.47, "B": 0.21, "C": 0.16}, "density_g_per_cm3": 7.52, "volume_Å3_per_atom": 9.86, "volume_above_vegards_law_percent": -0.1, "mean_nearest_neighbour_distances_Å": {"Fe–B": 2.19, "Fe–C": 2.17}}, "structure": {"cell": {"a": 5.447, "b": 6.689, "c": 4.329}, "sites": [["Fe", "4c", 0.0215, 0.25, 0.1143], ["Fe", "8d", 0.1746, 0.0563, 0.6491], [{"B": 0.75, "C": 0.25}, "4c", 0.3852, 0.25, 0.9216]], "relaxed_in": "r²SCAN", "starting_structure": "one between the relaxed Fe3B and Fe3C, both begun in the structure of Fe3B, which is a calculated one from the Materials Project"}, "ground_state": {"method": "r²SCAN", "program": "dft", "energy_above_hull_meV_per_atom": 61}, "notes_on_the_results": {"notes": ["Among measured and predicted phases the hull is of Fe2B (I4/mcm), Fe and C, and lies 55 meV per atom below the end members in this structure, from which the mixing energy is taken.", "The mixing energy takes the end members on the cell's own k-points, and would be 5.7 meV per atom with them on their usual meshes. In our tests on small cells of metals, the k-points left errors of up to 4 meV per atom in the mixing energy.", "The cell's spins were started in the ferromagnetic order that was found for Fe3B, but any on C as they lie in Fe3C. No other start was tried, so a lower state may exist, and a real alloy's spins may be disordered. The mixing energy is taken from each end member's own lowest state, which for Fe3C is ferromagnetic.", "Of its spins, 12 of the 12 on B ended against the net moment, and none had turned over.", "The structure is the supercell's average, in Fe3B's symmetry, and the atoms lie up to 0.07 Å from its sites. A learned potential took the relaxation's first steps, and DFT finished it.", "The formation energy is relative to ferromagnetic bcc Fe, α-rhombohedral B and graphite."]}, "run_times": {"this_property": ["r²SCAN single point, 2 runs (16 atoms): 8 s (280 k-points, light settings) and 10 s (72 k-points, spin-polarised) on 4 vCPUs (AMD EPYC).", "r²SCAN single point, 17 runs (16 atoms, spin-polarised): from 7 s (240 k-points, light settings) to 54 s (560 k-points) on 16 vCPUs, summing to 5.0 min.", "r²SCAN relaxation, 4 runs (16 atoms, 240 k-points, spin-polarised): from 17 s (8 steps) to 49 s (11 steps) on 16 vCPUs, summing to 2.1 min.", "r²SCAN single point with band energies (16 atoms, 560 k-points, bands at 246 k-points, spin-polarised): 24 s on 16 vCPUs (AMD EPYC).", "The learned potential PET-OMat, first guess at the structure, which DFT may not use (16 atoms): 9 s on 4 vCPUs (AMD EPYC).", "r²SCAN single point, 3 runs (16 atoms): from 18 s (280 k-points, light settings) to 22 s (72 k-points, spin-polarised) on 4 vCPUs (Intel Xeon), summing to 62 s.", "r²SCAN single point, 26 runs (spin-polarised): from 7 s (16 atoms, 240 k-points, light settings) to 6.3 min (64 atoms, 150 k-points) on 16 vCPUs, summing to 17 min.", "r²SCAN relaxation, 9 runs (spin-polarised): from 12 s (16 atoms, 96 k-points, 2 steps) to 5.5 min (64 atoms, 80 k-points, 7 steps) on 16 vCPUs, summing to 9.7 min.", "r²SCAN single point with band energies (16 atoms, 560 k-points, bands at 250 k-points, spin-polarised): 32 s on 16 vCPUs (AMD EPYC).", "The learned potential PET-OMat, relaxations of the shaken end members, with the choice of their supercell (64 atoms): 42 s on 4 vCPUs (AMD EPYC).", "icet and the learned potential PET-OMat, search for a special quasirandom structure, and its relaxation to start DFT from (64 atoms): 48 s on 4 vCPUs (AMD EPYC).", "Together these used 9.4 vCPU-hours.", "Its runs, timed or not, include those on its pure end members."]}}